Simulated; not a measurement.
{"formula": "Sr2Au4InSn3", "space_group": "P-4m2", "property": "Mössbauer parameters", "of": {"nucleus": "119Sn"}, "method": {"name": "r²SCAN", "program": "dft", "known_error": "In our tests its isomer shifts missed 27 measured ones by 0.12 mm/s on average, and its splittings were typically a quarter off, and too large for tin(II)."}, "notes": ["The parameters are for atoms at rest. Velocities are for the γ ray of 23.87 keV. The splitting has the sign of eQVzz, for the excited level's tabulated quadrupole moment Q of −132 mb (Stone, IAEA, INDC(NDS)-0833, 2021). A site's number counts its element's sites in the structure's order.", "The isomer shift is against CaSnO₃ or SnO₂, from the density at the nucleus by a straight line that is fitted to the measured shifts of 27 sites. How well it ranks similar crystals hasn't been tested.", "Spin–orbit coupling is left out, which can move the gradients at and beside Au, In and Sn. In our tests it moved some heavy elements' by next to nothing, and Bi's in Bi₂Se₃ by over half."], "structure": {"cell": {"a": 4.693, "c": 11.348}, "sites": [["Sr", "2g", 0, 0.5, 0.2395], ["Au", "1a", 0, 0, 0], ["Au", "1b", 0.5, 0.5, 0], ["Au", "2g", 0, 0.5, 0.6351], ["In", "1c", 0.5, 0.5, 0.5], ["Sn", "1d", 0, 0, 0.5], ["Sn", "2g", 0, 0.5, 0.8715]], "relaxed_in": "r²SCAN", "starting_structure": "a calculated one from the Alexandria database"}, "values": {"sites": {"Sn1": {"isomer_shift_mm_per_s": 2.03, "quadrupole_splitting_mm_per_s": 0.61, "Vzz_1e21_V_per_m2": -7.39, "asymmetry": 0, "Vzz_axis": "along c"}, "Sn2": {"isomer_shift_mm_per_s": 1.86, "quadrupole_splitting_mm_per_s": -0.13, "Vzz_1e21_V_per_m2": 1.58, "asymmetry": 0.42, "Vzz_axis": "along c (towards a neighbouring Au)"}}, "mean_isomer_shift_mm_per_s": 1.92}, "ground_state": {"method": "r²SCAN", "program": "dft", "energy_above_hull_meV_per_atom": 0, "magnetic_order": "none"}, "notes_on_the_results": {"notes": ["By Löwdin's projections, Sn1's valence shell holds 1.46 s and 2.83 p electrons, of which the p orbital along the axis of Vzz holds 1.05 electrons, and the two across it 0.89 each on average; Sn2's valence shell holds 1.47 s and 3.06 p electrons, of which the p orbital along the axis of Vzz holds 0.98 electrons, and the two across it 1.04 each on average. These counts move charge from anions to cations, so they compare only between sites with like neighbours, and to about 0.03 electron. In our tests an imbalance of under 0.2 electron followed the gradient poorly. In a few test crystals an s electron was worth about +3.6 mm/s of shift, and a p electron −0.4."]}, "run_times": {"this_property": ["r²SCAN single point with electric field gradients, 2 runs (10 atoms): 18 s (768 k-points) and 31 s (1,620 k-points) on 16 vCPUs (AMD EPYC).", "r²SCAN single point (10 atoms, 384 k-points): 46 s on 4 vCPUs (AMD EPYC).", "Together these used 16 vCPU-minutes."]}}